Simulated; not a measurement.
{"formula": "NaLiMnCl4", "space_group": "Imma", "property": "band gap", "method": {"name": "HSE06, without phonons or spin–orbit coupling", "program": "dft"}, "notes": ["Whether the gap is direct is judged in the zone of the magnetic cell, which is twice as large as the crystal's primitive cell and folds its bands.", "Excitations within a partly filled d shell can absorb light far below this gap.", "The remaining notes are on the crystal's structure and ground state.", "r²SCAN+U can choose the wrong magnetic order, or give one to a crystal that really has none."], "structure": {"cell": {"a": 7.601, "b": 7.638, "c": 10.832}, "sites": [["Na", "4c", 0.25, 0.25, 0.25], ["Li", "4e", 0, 0.25, 0.6396], ["Mn", "4a", 0, 0, 0], ["Cl", "8h", 0, 0.0007, 0.7689], ["Cl", "8i", 0.2338, 0.25, 0.9963]], "relaxed_in": "r²SCAN+U (U = 1.7 eV on Mn)", "starting_structure": "a calculated one from the Alexandria database"}, "values": {"band_gap_eV": 5.22, "gap_type": "indirect", "least_direct_gap_eV": 5.28, "sizes_of_the_largest_moments_within_atomic_spheres_μB": {"Mn": 4.5}}, "ground_state": {"method": "r²SCAN+U", "program": "dft", "energy_above_hull_meV_per_atom": 15, "band_gap_eV": 4.41, "magnetic_order": "antiferromagnetic"}, "notes_on_the_results": {"on_the_method": {"known_error": "We have no test on such salts of divalent manganese, and in our tests on ten ionic halides without moments, to which it gave 4 to 6 eV, HSE06 was 1.1 to 2.6 eV narrower than the measured band gap."}}, "run_times": {"this_property": ["HSE06 single point with band energies (28 atoms, 8 k-points, bands at 5 k-points, spin-polarised): 39 s on 16 vCPUs (Intel Xeon)."]}}